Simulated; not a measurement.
{"formula": "LaAuZnP2", "space_group": "P3m1", "property": "electronic permittivity and Born charges", "method": {"name": "HSE06 perturbation theory, with the ions held, on the structure from r²SCAN", "program": "dft", "known_error": "In our tests of HSE06 on 19 crystals without moments, the electronic permittivity was typically 2% from the measured one, and at worst 35% too low."}, "notes": ["The indices and the reflectance, at normal incidence, hold well below the gap and above the vibrations, and the polarisability is by Clausius and Mossotti's relation. A single permittivity is a mean over directions, and the single index and the reflectance follow from the mean electronic permittivity. The principal indices are listed lowest first, and the birefringence is their spread.", "Tensors have x along a and y in the plane of a and b, and a Born tensor is that of the atom at its site's listed position, with a row for each direction of the field. An element's sites are numbered in the structure's order.", "The structure's stability wasn't tested in HSE06.", "The remaining notes are on the crystal's structure and ground state.", "The ground state's two gaps alone don't show whether spin–orbit coupling has inverted the bands."], "caution": "Some of these results are doubtful; see the notes after them.", "structure": {"cell": {"a": 4.189, "c": 6.857}, "sites": [["La", "1a", 0, 0, 0], ["Au", "1b", "1/3", "2/3", 0.3318], ["Zn", "1c", "2/3", "1/3", 0.6159], ["P", "1b", "1/3", "2/3", 0.7302], ["P", "1c", "2/3", "1/3", 0.2534]], "relaxed_in": "r²SCAN", "starting_structure": "a calculated one, made by putting other elements into a structure from the Materials Project or the Crystallography Open Database and relaxing it with the learned potential PET-OMat"}, "values": {"electronic_permittivity": 17.0, "refractive_index": 4.13, "principal_refractive_indices": [3.974, 4.203, 4.203], "birefringence": 0.23, "reflectance_below_the_gap": 0.372, "electronic_polarisability_Å3_per_formula_unit": 21.0, "electronic_permittivity_tensor": [[17.7, 0, 0], [0, 17.7, 0], [0, 0, 15.8]], "born_charges_e": [{"site": "La", "mean": 4.24, "tensor": [[4.04, 0, 0], [0, 4.04, 0], [0, 0, 4.63]]}, {"site": "Au", "mean": 0.62, "tensor": [[0.74, 0, 0], [0, 0.74, 0], [0, 0, 0.36]]}, {"site": "Zn", "mean": 2.4, "tensor": [[2.29, 0, 0], [0, 2.29, 0], [0, 0, 2.61]]}, {"site": "P1", "mean": -3.85, "tensor": [[-3.8, 0, 0], [0, -3.8, 0], [0, 0, -3.94]]}, {"site": "P2", "mean": -3.4, "tensor": [[-3.27, 0, 0], [0, -3.27, 0], [0, 0, -3.66]]}]}, "ground_state": {"method": "r²SCAN", "program": "dft", "energy_above_hull_meV_per_atom": 36, "magnetic_order": "none"}, "notes_on_the_results": {"notes": ["The field's first k-mesh was too coarse, so HSE06's response is from a finer one.", "Where the gap without exact exchange is narrow or closed, as it is here, HSE06's electronic permittivity can be far off.", "Spin–orbit coupling may invert the bands, and these values, which leave it out, could then be far off.", "The remaining notes are on the crystal's structure and ground state.", "In r²SCAN, a gap as narrow as this crystal's is often half the real one, or less."]}, "run_times": {"this_property": ["HSE06 single point (5 atoms, 108 k-points): 14 s on 16 vCPUs (AMD EPYC).", "HSE06 DFPT permittivity and Born charges with their ground state (5 atoms, 108 k-points): 3.8 min on 16 vCPUs (AMD EPYC).", "HSE06 DFPT permittivity and Born charges with their ground state (5 atoms, 375 k-points, 2,688-point k-mesh for the field's response in a reduced basis, 18-point k-mesh for the exact exchange in that response): 17 min on 32 vCPUs (Intel Xeon).", "Together these used 10 vCPU-hours."]}}